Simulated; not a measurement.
{"fragment": "SiH3", "formula": "SiH3", "covered_by": "iPr-dad*, 1 in the cell, or 0.6 a nm²", "abbreviations": {"iPr-dad": "1,4-diisopropyl-1,4-diazabutadiene, C8H16N2"}, "face": "CoSi(100)", "about": "Part of a network of reactions for the thermal atomic layer deposition of CoSi on itself. The slab was cut from the crystal at rev-vdW-DF2's lattice (a = 4.419 Å), and is 7.5 Å thick, with its lowest 50% of atoms held and Co and Si outermost. In rev-vdW-DF2 it had the lowest surface energy, by only 1 to 3%, of 29 endings of 6 low-index faces that aren't polar, each in its smallest cell, at chemical potentials midway between those of the film's equilibria with its two neighbouring solids. In rev-vdW-DF2's tests of this slab with Cl, CO and an adatom, a finer k-mesh than the energies' moved an energy of adsorption by up to 0.008 eV (0.5%), a wider cell (where the site was the same) by 0.005 eV (0.3%), and more held layers by 0.01 eV (0.7%), where the percentages are of those energies' mean size. The clean slab has no moment in rev-vdW-DF2, but r²SCAN+rVV10 has a magnetic state that is 20 meV an atom lower, which isn't used.", "method": "Plane-wave PAW DFT in our DFT code. rev-vdW-DF2 made the structures and vibrations, from starts that learned potentials proposed, and r²SCAN+rVV10, optB88-vdW and RPBE are single points on those structures. optB88-vdW is close kin to rev-vdW-DF2, so their agreement shows little. RPBE has no dispersion, so it binds large fragments too weakly, to the slab and to each other. A star marks what is adsorbed. Energies are electronic, with no zero-point energy unless they say so. PET-MAD ran with D3 dispersion. The slab is Co64Si64, with its lowest 64 atoms held, in a cell of 1.56 nm² by 25 Å, with a dipole correction. Its k-mesh is 2×2 shifted for structures and 2×2 shifted for energies, which are extrapolated from a Gaussian smearing of 0.2 eV. Each energy had a search for lower electronic states. rev-vdW-DF2's also tested for a magnet, and the other methods have spin only where it found one. In a bond or a structure the slab's atoms are marked (s) and the layer's (l), and z is from the slab's highest atom under the layer alone. Atoms count as bonded within 1.22 times the sum of their covalent radii plus 0.1 Å, and hollows of different stacking aren't told apart. Wavenumbers are with the slab held still, so by the reduced mass the stretch of a bond to one of its atoms is too low, by up to about half where that atom is much the lighter. The layer is held still too, so the stretch of a heavy atom's bond to one of its light atoms can be several times too low. The layer's copies are spectators, and whatever the equation names is added to them. Every structure has that same count, which stay whole on the slab but are arranged anew, and its energy is taken against the layer alone, as its own search arranged it, which needn't be the lowest way. What is added can squeeze the spectators into the rest of a small cell, which can cost more than on a wide face at this coverage. Only a metal atom that is added, bare or in a complex, may bond to spectators, and not if one of its ligands is their like. Any other bond to one counts as another species, and so as another step. Whether such a layer would form, or last at a process's temperature, isn't tested here.", "the_layer_alone_in_rev-vdW-DF2": {"copies_by_their_bonds": {"C to 1 Co; C to 1 Co and 1 Si; N to 1 Co and 1 Si; N to 1 Si": 1}}, "known_errors": ["Against 9 binding energies of H, O and small molecules on Ru, Rh and Ir, derived from measurements, the mean absolute error was 0.33 eV (29% of the mean size) in rev-vdW-DF2, 0.49 (43%) in r²SCAN+rVV10, 0.33 (29%) in optB88-vdW and 0.29 (25%) in RPBE. In rev-vdW-DF2, all of them were too strong. RPBE's error is mostly that of NH₃ and two alkanes, which it binds too weakly or not at all. In rev-vdW-DF2, 7 differences between them of over 0.2 eV (0.61 on average) were 25% off, and 100% had the right sign. So rev-vdW-DF2 missed our pass mark (0.2 eV and 25%, with differences under 50% off and 85% right in sign). Trends between faces are barely tested. No measured case had a halogen, a precursor or a large ligand, or was on Mo or a compound.", "That check is of clean faces. Among spectators only two values were checked, water's binding among O on Ru and CO's barrier to burning among O on Rh (with 0.44 of a layer, against the measured 0.5), and the mean absolute error was 0.18 eV (20% of the mean size) in rev-vdW-DF2, 0.33 (37%) in r²SCAN+rVV10, 0.18 (21%) in optB88-vdW and 0.27 (30%) in RPBE. These are too few for a pass.", "A lower arrangement may exist. A fragment that is no step's reactant has seldom had such a start.", "Of 161 random states and tops on covered faces, a search twice as long from another seed found one lower by over 0.1 eV for 29 (18%), by 1.12 eV at most, and only a higher one for 25. It found one for 1 of the 2 that had none.", "In 14 random cases with no spin in the narrower cells, VASP's r²SCAN+rVV10 gave the saddles' heights over their two ends within 0.008 eV of this program's on average (1.0% of their mean size), and 0.04 eV at worst."], "search": "The learned potential PET-MAD relaxed 72 starts, and then 32 changes to the lowest. Some were set aside, as it broke up (1 start). Another learned potential relaxed the lowest again. DFT relaxed 4 of the proposed structures.", "reaction": "SiH4(g) → SiH3* + 0.5 H2(g)", "its_energy_eV": {"covered": {"rev-vdW-DF2": -1.39, "r²SCAN+rVV10": -1.63, "optB88-vdW": -1.21, "RPBE": -0.72, "range": "0.91 eV, 74% of their mean size (0.42 eV without RPBE)", "signs": "agree"}, "clean": {"rev-vdW-DF2": -1.21, "r²SCAN+rVV10": -1.45, "optB88-vdW": -1.03, "RPBE": -0.65}}, "rise_from_the_clean_face_eV": {"rev-vdW-DF2": -0.18, "r²SCAN+rVV10": -0.18, "optB88-vdW": -0.18, "RPBE": -0.07, "range": "0.11 eV, 72% of their mean size (0.00 eV without RPBE)", "signs": "agree"}, "in_rev-vdW-DF2": {"bonded": "Si to 2 Co and 2 Si; H to 1 Co", "bonded_on_the_clean_face": "Si to 2 Co and 2 Si; H to 1 Co", "bonds_to_the_slab_Å": {"Si1–Co(s)": [2.27, 2.34], "Si1–Si(s)": [2.75, 2.85], "H2–Co(s)": [1.57]}, "own_bonds_Å": {"Si1–H2": 1.78, "Si1–H3": 1.51, "Si1–H4": 1.5}, "bader_charge_e": 0.01, "bader_charges_e": {"Si1": 1.71, "H2": -0.41, "H3": -0.65, "H4": -0.65}, "work_function_eV": {"the_layer_alone": 3.91, "with_it": 3.94}, "moment_of_the_cell_μB": {"the_layer_alone": 0.19, "with_it": 0.26}, "wavenumbers_cm-1": "140 195 312 459 496 612 626 872 928 1673 2022 2075", "to_the_nearest_spectators_Å": ["Si1–H(l) 3.20"], "structure_Å": "Si1 0.00 0.00 1.40; H2 -1.76 0.21 1.55; H3 0.38 1.28 2.11; H4 0.26 -1.07 2.43; Co(s) 0.70 -0.42 -0.79; Si(s) -0.34 1.82 -0.76; Si(s) -0.89 -2.10 -0.12; Co(s) -1.77 0.11 -0.02; H(l) -1.98 2.50 1.75"}, "notes": ["Some of the clean face's values are from a cell of another width."], "doubts": ["Some of these results are doubtful; see the notes after them."], "notes_on_the_results": {"doubts": ["SiH3* has a moment, but r²SCAN+rVV10 would make the whole slab a magnet. So that method ran without spin, and its energy includes rev-vdW-DF2's change with spin, of -0.00 eV.", "The layer alone has a moment, but r²SCAN+rVV10 would make the whole slab a magnet. So that method ran without spin, and its energy includes rev-vdW-DF2's change with spin, of -0.00 eV."]}, "run_times": ["a search for a fragment's layers with the learned potential PET-MAD (284 atoms): 8,229 s on 16 vCPUs (AMD EPYC).", "anneals by molecular dynamics, and relaxations with a learned potential, and not DFT (154 atoms): 117 s on one shared H100.", "relaxations with a learned potential, and not DFT, 2 runs (154 to 158 atoms): 1 to 3 s each on one shared H100.", "rev-vdW-DF2 relaxation of a slab in our DFT code, 9 runs (154 to 158 atoms): 287 to 1,039 s each on 16 vCPUs (AMD EPYC, Intel Xeon).", "rev-vdW-DF2 single point on a slab in our DFT code, with a search for lower electronic states, 5 runs (154 to 158 atoms): 78 to 3,207 s each on 16 vCPUs (AMD EPYC, Intel Xeon).", "a search for a fragment's poses with the learned potential PET-MAD (132 atoms): 204 s on 16 vCPUs (AMD EPYC).", "a search for a fragment's poses among spectators with the learned potential PET-MAD (158 atoms): 814 s on 16 vCPUs (Intel Xeon).", "r²SCAN+rVV10 single point on a slab in our DFT code, with a search for lower electronic states, 2 runs (154 to 158 atoms): 317 to 817 s each on 16 vCPUs (Intel Xeon).", "optB88-vdW single point on a slab in our DFT code, with a search for lower electronic states, 2 runs (154 to 158 atoms): 1,054 to 3,096 s each on 16 vCPUs (Intel Xeon).", "RPBE single point on a slab in our DFT code, with a search for lower electronic states, 2 runs (154 to 158 atoms): 1,012 to 1,480 s each on 16 vCPUs (AMD EPYC, Intel Xeon).", "rev-vdW-DF2 force constants of an adsorbate by finite differences in our DFT code (158 atoms): 544 s on 16 vCPUs (AMD EPYC)."]}